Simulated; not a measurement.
{"formula": "Li3BS3", "space_group": "Pnma", "property": "refractive index and optical absorption", "method": {"name": "r²SCAN by independent particles, moved to HSE06's gap, without excitons, local fields, phonons or spin–orbit coupling", "program": "our DFT code", "known_error": "In our tests on 54 crystals with direct gaps over 1.2 eV, it missed the refractive index measured below the gap by 3% on average, while Abbe numbers were about a quarter too high, and absorption near the edge was often only half the measured."}, "notes": ["Local fields, which are strong in a molecule or a molecular ion, would lower the index most along its bonds, and can halve the birefringence.", "Coordinates of k are in the reciprocal axes of the conventional cell.", "The remaining notes are on the crystal's structure and ground state.", "The gap in r²SCAN is typically 20 to 30% too narrow, by our tests."], "caution": "The crystal's structure or ground state is in some doubt; see the notes after the results.", "structure": {"cell": {"a": 8.117, "b": 10.099, "c": 6.164}, "sites": [["Li", "4c", 0.0045, 0.25, 0.0479], ["Li", "8d", 0.17, 0.5095, 0.6039], ["B", "4c", 0.3809, 0.25, 0.8824], ["S", "4c", 0.2976, 0.25, 0.1584], ["S", "8d", 0.078, 0.5939, 0.2417]], "relaxed_in": "r²SCAN", "starting_structure": "a measured one from the Crystallography Open Database"}, "values": {"refractive_index_at_long_wavelengths": 1.94, "electronic_permittivity": 3.78, "refractive_index_at_589_nm": 2.0, "refractive_index_at_589_nm_by_polarisation": {"along a": 1.86, "along b": 2.09, "along c": 2.05}, "birefringence_at_long_wavelengths": 0.199, "birefringence_at_589_nm": 0.227, "abbe_number": 24, "onset_of_direct_absorption_at_1_per_μm_eV": 4.53, "onset_above_band_gap_eV": 0.4, "onset_of_direct_absorption_at_10_per_μm_eV": 4.94, "direct_absorption_at_589_nm_per_μm": 0, "efficiency_of_an_ideal_solar_cell_0.5_μm_thick_by_direct_absorption_percent": 0.0}, "ground_state": {"method": "r²SCAN", "program": "our DFT code", "energy_above_hull_meV_per_atom": 0, "magnetic_order": "none"}, "notes_on_the_results": {"notes": ["Every transition is moved up by 0.67 eV, which makes the least direct gap 4.17 eV, as in HSE06. The band gap in HSE06 is 4.13 eV, and without phonons nothing is absorbed between the two.", "The transition across r²SCAN's least direct gap, at a point near k = (0.06, 0, 0.37), is weak: its Kane energy 2|p|²/m is 0.02 eV, as a mean over polarisations (0.00 along a, 0.07 along b and 0.00 along c). That is summed over the 2 transitions within about 0.03 eV of the lowest. The first transition at that point whose mean Kane energy is 1 eV or more lies 0.82 eV higher.", "Direct absorption that is under 1 per μm, but can still matter in a thick piece, begins at the least direct gap of 4.17 eV.", "Some polarisation reaches 1 per μm at 4.32 eV, and at 4.85 eV all of them do, a spread of 0.52 eV. By axis, it is first reached at 4.85 eV along a, 4.32 eV along b and 4.54 eV along c.", "Up to 11 eV, the mean ε₂, smoothed, has peaks of 4.8 at 5.4 eV, 3.5 at 6.2 eV and 7.1 at 10.0 eV.", "The onsets share the error of HSE06's gap. In our tests on crystals other than halides to which it gave 4 to 6 eV, HSE06 missed 14 measured band gaps by 0.4 eV on average, nearly always too narrow, and 28 edges of absorption by as much, either way.", "The remaining notes are on the crystal's structure and ground state.", "Only estimates put some other structures of this formula higher, so one may still be lower. They rest partly on a stored DFT result in ABINIT's r²SCAN, shifted by a fit to the scale of our DFT code's r²SCAN, and partly on a structure that a learned potential relaxed, and DFT didn't."]}, "run_times": {"this_property": ["Our DFT code, HSE06 single point with band energies (28 atoms, 12 k-points, bands at 9 k-points): 27 s on 16 vCPUs (AMD EPYC).", "Our DFT code, r²SCAN single point with independent-particle optics, 2 runs (28 atoms, 36 k-points): 21 s (1 k-point for the optics, 54 empty bands) and 6.4 min (100 empty bands) on 4 vCPUs (AMD EPYC).", "Together these used 34 vCPU-minutes."]}}